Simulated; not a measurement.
{"formula": "Cu3PS4", "space_group": "Pmn2_1", "property": "point defect", "of": {"defect": "Cd on Cu's site", "site": ["Cu", "2a", 0, 0.1514, 0]}, "method": {"name": "HSE06 supercell at one k-point, with the atoms held where r²SCAN left them after a search in PBEsol, and corrected for its size", "program": "VASP 6.6.1, with our DFT code for the band gap and the permittivities, and pydefect 0.10.1 for the correction", "known_error": "Twenty donors' levels were 0.13 eV from measured ones on average, but the eight deeper than 0.1 eV were 0.3 off and the worst 1.2."}, "notes": ["Only the nearest neighbours are listed, so longer bonds may be left out.", "The remaining notes are on the crystal's structure and ground state.", "r²SCAN puts Cu's and Ag's filled d levels too high, so such a compound's gap is typically 0.6 to 1.1 eV too narrow, and can close."], "values": {"host_band_gap_eV": 2.24, "stable_charges": [1, -1], "further_charges_may_be_stable": true, "transition_levels": [{"charges": "+1/-1", "above_valence_band_eV": 1.97, "below_conduction_band_eV": 0.27}]}, "structure": {"cell": {"a": 7.22, "b": 6.291, "c": 6.038}, "sites": [["Cu", "2a", 0, 0.1514, 0], ["Cu", "4b", 0.2471, 0.3248, 0.4924], ["P", "2a", 0, 0.8256, 0.5027], ["S", "2a", 0, 0.1355, 0.6231], ["S", "2a", 0, 0.8213, 0.158], ["S", "4b", 0.2372, 0.668, 0.6183]], "relaxed_in": "r²SCAN", "starting_structure": "a measured one from the Crystallography Open Database"}, "ground_state": {"method": "r²SCAN", "program": "our DFT code", "energy_above_hull_meV_per_atom": 0, "magnetic_order": "none"}, "notes_on_the_results": {"notes": ["Charges from +1 to −1 were calculated, in a supercell of 64 atoms whose images lie 11.3 Å apart. There, at one mean-value k-point, away from Γ, VASP relaxed ten defect structures with PBEsol, and then, with r²SCAN, the best at each charge that the defect held. A relaxation stops, often at its first step in the second functional, once it is predicted to gain under 4 meV more in the first or 8 meV in the second, and that gain is counted. One that runs out of steps may have up to 50 meV left. The size correction (after Kumagai and Oba) uses a static permittivity of 9.6 to 10.2 by axis. Of two sites it is on the one that is lowest at a charge of +1, by 0.13 eV in PBEsol. Its other charges were started only there, and on another site its levels may differ.", "VASP then ran HSE06 on three of the defect's structures and on the perfect cell, with the atoms held. Those are the states that were stable in r²SCAN or might become so, and the hybrid hasn't tested any other charge. The valence-band top is the perfect cell's highest level, moved by r²SCAN's step from its k-point to the true top, and the gap of 2.2 eV is HSE06's by our DFT code.", "As the Fermi level rises through the gap, the defect's charge goes from +1 to −1. (+1/−1) lies 1.97 eV above the valence-band top and 0.27 eV below the conduction-band bottom. It takes more than one electron at once, but there the charge 0 lies 0.03 eV higher, so near that a negative U isn't shown.", "Counting from the valence-band top, the study from r²SCAN's energies, in the same gap, has (+1/−1) at 1.84 eV. Not all of that study's levels are settled.", "At a charge of +1, it has 4 S at 2.49 to 2.53 Å, where Cu had 4 S at 2.28 to 2.32 Å. At a charge of −1, it has 4 S at 2.45 to 2.55 Å, where Cu had 4 S at 2.28 to 2.32 Å."]}, "run_times": {"this_property": ["Our DFT code, r²SCAN single point (16 atoms, 36 k-points): 8 s on 4 vCPUs (AMD EPYC).", "Our DFT code, HSE06 single point with band energies (16 atoms, 54 k-points, bands at 3 k-points): 85 s on 16 vCPUs (AMD EPYC).", "Our DFT code, r²SCAN single point with band energies (16 atoms, 64 k-points, bands at 4 k-points): 13 s on 4 vCPUs (AMD EPYC).", "Our DFT code, r²SCAN DFPT Γ-point phonons, permittivity and Born charges with their ground state (16 atoms, 96 k-points, further k-points of its own for the field's response): 80 s on 16 vCPUs (AMD EPYC).", "pydefect, finite-size charge corrections, 17 runs: 2 to 3 s each on 4 vCPUs, summing to 40 s.", "Its runs, timed or not, include those on the perfect crystal, and the semilocal search for the defect's structures."]}}